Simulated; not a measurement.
{"formula": "C6H16N2S4W", "space_group": "P-1", "property": "orbital make-up of the electronic states", "method": {"name": "r²SCAN+rVV10, with Löwdin's projections of the states", "program": "our DFT code", "known_error": "In our tests on 61 crystals, our DFT code and VASP agreed within 0.05 eV on a centre and 1 point on a share nine times in ten, but another choice of orbitals often changes a share by 10 to 60% of itself, and typically moves a centre by 0.1 eV, or by 0.3 for an early metal's d and 0.7 for a metal's p."}, "notes": ["Our DFT code projects the states on free atoms' orbitals, made orthogonal by Löwdin's method, and our own script averages over energy, so counts and shares are approximate.", "A shell's centre is the mean energy of the middle 80% of its filled states, over all its element's atoms, and its marks are the means around their 10% and 90% points. Its count includes its share of the bonds, so a formally empty shell has one too.", "Energies are from the valence-band top, and states are counted down to −12 eV. A shell may have gaps between its marks, so its centre is a mean and needn't be a level. Weight in a distant band can pull a mark far out, and the centre too.", "The shares of the highest filled and the lowest empty state are means over any states that are degenerate with them. Those within 0.3 eV can differ, since a flatter band nearby can outweigh that state.", "The rest of the states lies in shells that aren't named, such as most elements' outer s, or in no orbital, as between the atoms. Most metals' empty p shells aren't projected on, so their neighbours' counts and shares take in part of that weight.", "These states are calculated without spin–orbit coupling, which would split W 5d.", "The remaining notes are on the crystal's structure and ground state.", "In a crystal of molecules, the gap in r²SCAN+rVV10 was typically 35 to 45% narrower than by G₀W₀ in our tests."], "caution": "Some of these results are doubtful; see the notes after them.", "values": {"filled_shells": {"N 2p": {"electrons_per_atom": 3.9, "centre_eV": -8.3, "lower_mark_eV": -10.1, "upper_mark_eV": -4.9}, "H 1s": {"electrons_per_atom": 0.6, "centre_eV": -6.28, "lower_mark_eV": -10.3, "upper_mark_eV": -3.0}, "W 5d": {"electrons_per_atom": 4.6, "centre_eV": -2.84, "lower_mark_eV": -8.1, "upper_mark_eV": -2.4}, "C 2p": {"electrons_per_atom": 3.0, "centre_eV": -5.38, "lower_mark_eV": -9.7, "upper_mark_eV": -2.8}, "S 3p": {"electrons_per_atom": 4.6, "centre_eV": -1.58, "lower_mark_eV": -3.0, "upper_mark_eV": -0.2}}, "shares_within_0.3_eV_of_the_valence_band_top_percent": {"S 3p": 96, "C 2p": 1, "N 2p": 1, "H 1s": 1, "the rest": 1}, "shares_within_0.3_eV_of_the_conduction_band_bottom_percent": {"W 5d": 53, "S 3p": 36, "H 1s": 3, "C 2p": 1, "N 2p": 1, "the rest": 6}, "shares_of_the_highest_filled_state_percent": {"S 3p": 98, "the rest": 1}, "shares_of_the_lowest_empty_state_percent": {"W 5d": 53, "S 3p": 33, "H 1s": 4, "C 2p": 1, "N 2p": 1, "the rest": 8}}, "structure": {"cell": {"a": 6.966, "b": 9.64, "c": 10.409, "alpha": 109, "beta": 91.93, "gamma": 106.44}, "sites": [["N", "2i", 0.1682, 0.2582, 0.003], ["N", "2i", 0.3055, 0.6813, 0.4477], ["H", "2i", 0.0903, 0.2799, 0.0864], ["H", "2i", 0.1041, 0.1036, 0.2053], ["H", "2i", 0.1273, 0.3087, 0.9375], ["H", "2i", 0.1493, 0.927, 0.1781], ["H", "2i", 0.1711, 0.6757, 0.3975], ["H", "2i", 0.2167, 0.0881, 0.839], ["H", "2i", 0.2248, 0.9047, 0.9449], ["H", "2i", 0.2299, 0.945, 0.5683], ["H", "2i", 0.3196, 0.3136, 0.039], ["H", "2i", 0.2721, 0.6512, 0.5325], ["H", "2i", 0.3234, 0.878, 0.3194], ["H", "2i", 0.3733, 0.0857, 0.0595], ["H", "2i", 0.3607, 0.598, 0.3848], ["H", "2i", 0.3775, 0.9152, 0.6921], ["H", "2i", 0.4024, 0.1699, 0.4754], ["H", "2i", 0.4723, 0.1954, 0.717], ["W", "2i", 0.2481, 0.542, 0.7779], ["C", "2i", 0.0912, 0.9923, 0.1267], ["C", "2i", 0.1328, 0.0893, 0.9258], ["C", "2i", 0.2177, 0.0159, 0.014], ["C", "2i", 0.3839, 0.9505, 0.6021], ["C", "2i", 0.4541, 0.839, 0.4878], ["C", "2i", 0.4739, 0.8858, 0.3617], ["S", "2i", 0.0409, 0.6449, 0.7079], ["S", "2i", 0.1132, 0.2888, 0.6966], ["S", "2i", 0.3058, 0.6291, 1.0022], ["S", "2i", 0.4686, 0.3883, 0.3035]], "relaxed_in": "r²SCAN+rVV10", "starting_structure": "a measured one from the Crystallography Open Database"}, "ground_state": {"method": "r²SCAN+rVV10", "program": "our DFT code", "energy_above_hull_meV_per_atom": 43, "magnetic_order": "none"}, "notes_on_the_results": {"notes": ["What a shell has below the lowest energy that is counted, as in the 2s bands of N, O and F, is left out, so its count can be short. That limit may run through a band here, so the marks and centres of N 2p and H 1s may depend on it."]}, "run_times": {"this_property": ["Our DFT code, r²SCAN+rVV10 single point with density of states (58 atoms, 36 k-points, 378-point k-mesh for the density of states): 3.3 min on 16 vCPUs (AMD EPYC)."]}}